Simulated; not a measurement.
{"formula": "MgZrTi3S8", "space_group": "R-3m", "property": "orbital make-up of the electronic states", "method": {"name": "r²SCAN, with Löwdin's projections of the states", "program": "our DFT code", "known_error": "In our tests on 61 crystals, our DFT code and VASP agreed within 0.05 eV on a centre and 1 point on a share nine times in ten, but another choice of orbitals often changes a share by 10 to 60% of itself, and typically moves a centre by 0.1 eV, or by 0.3 for an early metal's d and 0.7 for a metal's p."}, "notes": ["Our DFT code projects the states on free atoms' orbitals, made orthogonal by Löwdin's method, and our own script averages over energy, so counts and shares are approximate.", "A shell's centre is the mean energy of the middle 80% of its filled states, over all its element's atoms, and its marks are the means around their 10% and 90% points. Its count includes its share of the bonds, so a formally empty shell has one too.", "Energies are from the Fermi level, and states are counted down to −17 eV. A shell may have gaps between its marks, so its centre is a mean and needn't be a level. Weight in a distant band can pull a mark far out, and the centre too.", "Densities of states are of both spins, and are converged to about 5%, except beside narrow peaks and in dips. Those at the Fermi level are averaged over about 0.1 eV, so beside a steep edge they take in its tail.", "The rest of the states lies in shells that aren't named, such as most elements' outer s, or in no orbital, as between the atoms. Most metals' empty p shells aren't projected on, so their neighbours' counts and shares take in part of that weight.", "The remaining notes are on the crystal's structure and ground state.", "Without a U, r²SCAN can turn an insulating sulfide or selenide with moments into a metal, as r²SCAN did GaV₄S₈ in our tests, though most such metals had no gap in HSE06 either."], "caution": "The crystal's structure or ground state is in some doubt; see the notes after the results.", "values": {"filled_shells": {"Zr 4d": {"electrons_per_atom": 2.7, "centre_eV": null, "lower_mark_eV": null, "upper_mark_eV": -1.1}, "Ti 3d": {"electrons_per_atom": 2.6, "centre_eV": -3.35, "lower_mark_eV": null, "upper_mark_eV": -0.3}, "S 3p": {"electrons_per_atom": 4.7, "centre_eV": -3.69, "lower_mark_eV": -5.4, "upper_mark_eV": -2.0}}, "states_at_the_fermi_level_per_eV_per_atom": 0.35, "mean_states_per_eV_per_atom_in_ranges_from_the_fermi_level": {"−1.5 to 0 eV": 0.15, "−0.3 to 0 eV": 0.4, "0 to 0.3 eV": 0.42, "0 to 1.5 eV": 0.73}, "shares_at_the_fermi_level_percent": {"Ti 3d": 68, "S 3p": 14, "Zr 4d": 13, "the rest": 5}, "states_at_the_fermi_level_per_eV_per_atom_of_its_element": {"Zr 4d": 0.58, "Ti 3d": 1.03, "S 3p": 0.08}}, "structure": {"cell": {"a": 6.997, "c": 18.652}, "sites": [["Mg", "3a", 0, 0, 0], ["Zr", "3b", 0, 0, 0.5], ["Ti", "9d", 0.5, 0, 0.5], ["S", "6c", 0, 0, 0.24], ["S", "18h", 0.1621, 0.8379, 0.0878]], "relaxed_in": "r²SCAN", "starting_structure": "a calculated one, made by putting other elements into a structure from the Materials Project or the Crystallography Open Database and relaxing it with the learned potential PET-OMat"}, "ground_state": {"method": "r²SCAN", "program": "our DFT code", "energy_above_hull_meV_per_atom": 23, "magnetic_order": "antiferromagnetic"}, "notes_on_the_results": {"notes": ["Part of Zr 4d lies far down, among the s bands, which pull its lower mark down to −11.2 eV, and can pull its centre too, which comes out at −4.53 eV, so neither is given as a value.", "Part of Ti 3d lies far down, among the s bands, which pull its lower mark down to −8.1 eV, so that isn't given as a value.", "Within 1.5 eV of the Fermi level the density of states, per eV and atom and averaged over about 0.1 eV, is highest (1.02) at +1.10 eV. Unaveraged, it is under 0.002, as in a gap or a very light band, from about −0.98 to −0.53 eV.", "The remaining notes are on the crystal's structure and ground state.", "DFT often gives a metal weak moments that the real one lacks, so this one's may not be real."]}, "run_times": {"this_property": ["Our DFT code, r²SCAN single point with density of states (26 atoms, 108 k-points, 726-point k-mesh for the density of states, spin-polarised): 12 min on 16 vCPUs (AMD EPYC)."]}}